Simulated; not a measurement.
{"formula": "Sc3HfCo8", "space_group": "R3m", "property": "magnetic ground state among collinear orders", "method": {"name": "r²SCAN", "program": "dft", "known_error": "On metals of V to Ni other than oxides and halides in our tests, it told rightly whether a magnet has a net moment or is an antiferromagnet in 82 of 96, made strong magnets' net moments 14% too large on average, and gave moments to 13 of 22 that have no magnetic order. Its competing phases and elements may have used any of our builds. Put on one zero, their energies agreed within 0.13 meV per atom in nine of ten, but about one magnetic run in fifty ended in another state."}, "notes": ["The moments are spins alone, and a site's is that within a sphere whose radius is about 0.4 of its atom's shortest bond.", "A label such as Sc1 counts that element's sites, in the structure's order.", "The values with spin–orbit coupling rest on a further run, with no atom moved and the spins started along c. All the others leave it out.", "Moments that are too large can reverse the polarisation's sign, as they do in iron.", "r²SCAN puts the magnetic metals Cr, Fe and Co too low in energy beside many of their compounds, so one that has been made can seem unstable, most of all where that element is among its competing phases.", "In our tests r²SCAN made most magnetic metals' net moments too large, a few by over half. A weak moment can be several times too large, and even a large one may not be real."], "caution": "Some of these results are doubtful; see the notes after them.", "structure": {"cell": {"a": 4.871, "c": 23.853}, "sites": [["Sc", "3a", 0, 0, 0], ["Sc", "3a", 0, 0, 0.1244], ["Sc", "3a", 0, 0, 0.4977], ["Hf", "3a", 0, 0, 0.6233], ["Co", "3a", 0, 0, 0.3114], ["Co", "3a", 0, 0, 0.8113], ["Co", "9b", 0.1663, 0.8337, 0.8953], ["Co", "9b", 0.1672, 0.8328, 0.3941]], "relaxed_in": "r²SCAN", "starting_structure": "a calculated one from the Alexandria database"}, "values": {"magnetic_order": "ferromagnetic", "kind_of_order_is_decided_in_this_method": true, "net_moment_μB_per_formula_unit": 8.21, "magnetisation_T": 0.59, "site_moments_μB": {"Sc1": -0.38, "Sc2": -0.41, "Sc3": -0.38, "Hf": -0.36, "Co1": 1.44, "Co2": 1.48, "Co3": 1.44, "Co4": 1.47}, "spin_polarisation_at_fermi_level_percent": -43, "with_spin_orbit": {"sizes_of_spin_moments_μB": {"Sc": 0.39, "Hf": 0.36, "Co": 1.46}, "net_spin_moment_μB_per_formula_unit": 8.26}, "without_it_on_the_same_k_points": {"sizes_of_spin_moments_μB": {"Sc": 0.39, "Hf": 0.36, "Co": 1.46}, "net_spin_moment_μB_per_formula_unit": 8.25}, "list_of_orders": [{"order": "parallel spins", "energy_meV_per_magnetic_atom": 0}, {"order": "spins opposed in all of the Co1–Co3 pairs at 2.43 Å, none of the Co1–Co4 pairs at 2.43 Å, none of the Co2–Co4 pairs at 2.44 Å and none of the Co2–Co3 pairs at 2.45 Å", "energy_meV_per_magnetic_atom": 33}, {"order": "spins opposed in none of the Co1–Co3 pairs at 2.43 Å, all of the Co1–Co4 pairs at 2.43 Å, none of the Co2–Co4 pairs at 2.44 Å and none of the Co2–Co3 pairs at 2.45 Å", "energy_meV_per_magnetic_atom": 37}]}, "ground_state": {"method": "r²SCAN", "program": "dft", "energy_above_hull_meV_per_atom": 9}, "notes_on_the_results": {"notes": ["By their coarse meshes of k-points, the list's energies can be several meV off.", "The polarisation is averaged over about 0.1 eV, and is negative since it favours the minority spin.", "The opposed moments on Sc and Hf are too small to count in the order's name, and over 0.5 μB they would make it ferrimagnetic.", "This is the lowest state found from 20 collinear starts. The list's distances and energies, per Co, are from rougher runs with fewer k-points, on the structure relaxed from parallel spins. With the two compared states relaxed and with the full k-points, the best other state of short period (spins opposed in all of the Co1–Co3 pairs at 2.43 Å, none of Co1–Co4 at 2.43 Å, none of Co2–Co4 at 2.44 Å and all of Co2–Co3 at 2.45 Å) lies 52 meV per Co higher. An order that turns over less often, as with two layers up and two down, or unevenly, as with one spin in four, lies closer to parallel spins, at +27 meV per Co with the full k-points, but isn't counted as the best other state. At least one more order whose period is longer than the shortest in its direction lies closer too, and isn't counted either. The list leaves out further states, from +41 up."]}}